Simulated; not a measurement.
{"formula": "VRu2Ir", "space_group": "Ama2", "property": "magnetic ground state among collinear orders", "method": {"name": "r²SCAN", "program": "dft", "known_error": "On metals of V to Ni other than oxides and halides in our tests, it told rightly whether a magnet has a net moment or is an antiferromagnet in 82 of 96, made strong magnets' net moments 14% too large on average, and gave moments to 13 of 22 that have no magnetic order. Its competing phases and elements may have used any of our builds. Put on one zero, their energies agreed within 0.13 meV per atom in nine of ten, but about one magnetic run in fifty ended in another state."}, "notes": ["The moments are spins alone, and a site's is that within a sphere whose radius is about 0.4 of its atom's shortest bond.", "A label such as Ru1 counts that element's sites, in the structure's order.", "The values with spin–orbit coupling rest on a further run, with no atom moved and the spins started along c. All the others leave it out.", "Moments that are too large can reverse the polarisation's sign, as they do in iron.", "In our tests r²SCAN made most magnetic metals' net moments too large, a few by over half. A weak moment can be several times too large, and even a large one may not be real."], "caution": "Some of these results are doubtful; see the notes after them.", "structure": {"cell": {"a": 4.262, "b": 9.391, "c": 5.423}, "sites": [["V", "4b", 0.25, 0.1679, 0], ["Ru", "4b", 0.25, 0.169, 0.4985], ["Ru", "4b", 0.25, 0.4139, 0.7467], ["Ir", "4b", 0.25, 0.4145, 0.2511]], "relaxed_in": "r²SCAN", "starting_structure": "a calculated one from the Open Quantum Materials Database"}, "values": {"magnetic_order": "ferromagnetic", "kind_of_order_is_decided_in_this_method": true, "net_moment_μB_per_formula_unit": 0.34, "magnetisation_T": 0.073, "site_moments_μB": {"V": 0.57, "Ru1": -0.15, "Ru2": -0.12, "Ir": -0.07}, "spin_polarisation_at_fermi_level_percent": -2, "with_spin_orbit": {"sizes_of_spin_moments_μB": {"V": 0.57}, "net_spin_moment_μB_per_formula_unit": 0.38}, "without_it_on_the_same_k_points": {"sizes_of_spin_moments_μB": {"V": 0.61}, "net_spin_moment_μB_per_formula_unit": 0.4}, "list_of_orders": [{"order": "parallel spins", "energy_meV_per_magnetic_atom": 0}, {"order": "no moments", "energy_meV_per_magnetic_atom": 13.0}]}, "ground_state": {"method": "r²SCAN", "program": "dft", "energy_above_hull_meV_per_atom": 26}, "notes_on_the_results": {"notes": ["By their coarse meshes of k-points, the list's energies can be several meV off.", "The polarisation is averaged over about 0.1 eV, and is negative since it favours the minority spin.", "Another structure of this formula, one from OQMD in space group P1, lies 20 meV per atom below the crystal.", "This is the lowest state found from 11 collinear starts. The list's distances and energies, per V, are from rougher runs with fewer k-points, on the structure relaxed from parallel spins. With the two compared states relaxed and with the full k-points, the best other state lies 13.7 meV per V higher."]}}